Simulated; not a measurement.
{"formula": "La4RuAg", "space_group": "C2/c", "property": "plasma frequency and Fermi velocity", "method": {"name": "r²SCAN", "program": "The DFT code and BoltzTraP2 26.3.1", "known_error": "In our tests on 28 metals, its plasma frequencies missed the measured ones by 13% in the median and were mostly too high, most of all in the magnets Fe and FeSn, at 1.7 and 2.6 times the measured."}, "notes": ["BoltzTraP2 interpolated the bands from 2963 irreducible k-points. The sums over the Fermi surface are at 300 K, without spin–orbit coupling. The plasma frequency is Drude's, unscreened. All electrons are taken to have one mean free path λ, which isn't calculated. Correlations that make electrons heavier are left out."], "caution": "The crystal's structure or ground state is in some doubt; see the notes after the results.", "structure": {"cell": {"a": 9.378, "b": 14.822, "c": 7.052, "beta": 126.3}, "sites": [["La", "8f", 0.1599, 0.2169, 0.163], ["La", "8f", 0.2337, 0.0359, 0.7418], ["Ru", "4e", 0, 0.0982, 0.25], ["Ag", "4e", 0, 0.6215, 0.25]], "relaxed_in": "r²SCAN", "starting_structure": "a calculated one from the Alexandria database"}, "values": {"plasma_frequency_eV": 2.06, "rms_fermi_velocity_1e5_m_per_s": 2.31, "resistivity_times_mean_free_path_1e-16_ohm_m2": 28.5, "lowest_plasma_frequency_eV": 1.87, "highest_plasma_frequency_eV": 2.17, "resistivity_times_mean_free_path_along_best_axis_1e-16_ohm_m2": 25.8, "resistivity_times_mean_free_path_along_worst_axis_1e-16_ohm_m2": 32.9}, "ground_state": {"method": "r²SCAN", "program": "dft", "energy_above_hull_meV_per_atom": 80, "magnetic_order": "none"}, "notes_on_the_results": {"notes": ["The plasma frequency is 2.17 eV at 10° from the normal to the ab plane, 2.12 at 10° from a and 1.87 along b, with a root mean square of 2.06. On their own k-mesh, these sums have 1.00 states per eV and atom at the Fermi level.", "The resistivity times λ is 25.8 × 10⁻¹⁶ Ω m² at 13° from [101], 27.6 at 7° from [10−1] and 32.9 along b, with a harmonic mean of 28.5.", "The remaining notes are on the crystal's structure and ground state.", "Another structure of this formula, one from Alexandria in space group F-43m, lies 61 meV per atom below the crystal."]}, "run_times": {"this_property": ["r²SCAN single point with band energies, 10 runs (12 atoms, 120 k-points): from 24 s (bands at 63 k-points) to 3.3 min (bands at 1,481 k-points) on 16 vCPUs (Intel Xeon), summing to 14 min.", "BoltzTraP2, band interpolation and Boltzmann transport, 5 runs (12 atoms, 9 bands): from 2 s (63 irreducible k-points) to 67 s (2,963 irreducible k-points) on 4 vCPUs (AMD EPYC), summing to 85 s.", "Together these used 3.8 vCPU-hours."]}}